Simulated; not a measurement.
{"material": "amorphous Dy₀.₈Si₀.₂O₁.₆ on GaN", "family": "amorphous insulators on GaN and silicon carbide", "design": {"channel": "GaN", "host": "Dy", "guest": "Si", "share": 0.2, "nitrogen": 0}, "what": "one periodic stack of amorphous Dy₀.₈Si₀.₂O₁.₆ and GaN(0001), with two interfaces", "formula": "Dy32Ga120H18N120O73Si8", "method": "Quenched from the melt with the learned potential PET-MAD, and partly relaxed in r²SCAN (our DFT code) with the channel's inner planes held. The barriers use this stack's line-up, HSE06 edges for the channel, and dielectric-dependent PBE0 edges for the vibrating glass. The channel is two mirrored halves, whose backs are capped with hydrogen and face each other across a gap.", "check_against_measurements": {"summary": "Barriers for holes were compared with 18 photoemission values from three groups, mostly of simple oxides on GaN. A change of insulator within one group's values was 0.63 eV off, against 1.03 eV for predicting no change, but among the metal oxides alone it was hardly better than predicting no change. Barriers for electrons failed the same check (1.6 eV off, no better than no change), and oxynitrides, the interface's own dipole and the other properties are unchecked.", "properties": {"barrier for holes": {"bar": "missed, with an error in a change of 0.63 eV, where 0.5 was allowed and predicting no change gives 1.03", "least_change_taken_as_resolved": "0.65 eV"}}, "failed": {"barrier for electrons": "an error in a change of 1.63 eV, against a bar of 0.50 and 1.60 for predicting no change"}}, "known_limit": "Against 12 measured cases on GaN and SiC, ten of this method's conduction edges were within about 0.8 eV, as often high as low. MgO's was about 3 eV too low, and that of an oxide of Al and Ti 1.5 eV too high. So a change in the barrier for electrons between insulators was no better than predicting none. Where our DFT code holds a lanthanide's 4f shell in the core, it uses pslibrary's PAW files with an added f projector. That projector was set by agreement with VASP, so a repeat in VASP isn't wholly independent.", "caveats": ["The learned potential treated Dy as Y. DFT has Dy with its 4f shell in the core, so the edges leave out any 4f levels.", "By our own rule, a cell is partly crystallised if its cations' strongest Bragg peak is over half a perfect crystal's. Glassy ones have 0.15 to 0.4 of it, and some lie between.", "The hybrid's gaps of these glasses can miss those of real films by about 2 eV either way. Silica's is 9.9 eV against a measured 8.9 (Afanas'ev and Stesmans, 2000), and MgO's barriers on GaN are 2.3 eV for holes and 0.1 for electrons, against a measured 1.2 and 2.8 (Supardan and colleagues, 2019)."], "quench_ps": 13.8, "partly_crystallised": false, "strongest_bragg_peak_of_the_cations": 0.307, "barriers_ev": {"electrons": 2.444, "holes": 0.522}, "r2scan_gap_at_one_k_point_ev": 1.957, "largest_force_left_ev_angstrom": 0.101, "structure_from_learned_potential": {"lattice_angstrom": [[9.567, 5.524, 0.0], [-9.567, 5.524, 0.0], [0.0, 0.0, 45.777]], "sites_fractional": [["Ga", 0.9992, 0.502, 0.6142], ["Ga", 0.1751, 0.8407, 0.615], ["Ga", 0.0035, 0.0012, 0.6045], ["Ga", 0.1669, 0.339, 0.615], ["Ga", 0.3327, 0.6681, 0.6138], ["Ga", 0.3407, 0.17, 0.6141], ["Ga", 0.5035, 0.5071, 0.6146], ["Ga", 0.6658, 0.834, 0.6117], ["Ga", 0.5022, 0.9995, 0.6128], ["Ga", 0.6668, 0.3368, 0.6055], ["Ga", 0.8378, 0.673, 0.6137], ["Ga", 0.8384, 0.1708, 0.612], ["N", 0.164, 0.67, 0.5995], ["N", 0.3406, 0.0054, 0.5989], ["N", 0.1717, 0.1713, 0.6002], ["N", 0.3344, 0.5003, 0.5993], ["N", 0.5004, 0.8347, 0.5983], ["N", 0.5015, 0.3395, 0.5982], ["N", 0.6702, 0.6707, 0.599], ["N", 0.8353, 0.0015, 0.5979], ["N", 0.6694, 0.1693, 0.599], ["N", 0.834, 0.5045, 0.5987], ["N", 0.0063, 0.8358, 0.5982], ["N", 0.0017, 0.3358, 0.5989], ["Ga", 0.1666, 0.6674, 0.557], ["Ga", 0.3338, 0.0001, 0.5565], ["Ga", 0.1697, 0.17, 0.556], ["Ga", 0.3337, 0.5005, 0.5569], ["Ga", 0.499, 0.8326, 0.556], ["Ga", 0.4987, 0.3346, 0.5555], ["Ga", 0.6667, 0.6665, 0.5565], ["Ga", 0.8318, 0.9996, 0.5549], ["Ga", 0.6664, 0.1653, 0.5554], ["Ga", 0.8356, 0.5023, 0.5556], ["Ga", 0.0012, 0.8315, 0.5554], ["Ga", 0.0011, 0.3344, 0.5564], ["N", 0.0, 0.5, 0.5422], ["N", 0.1667, 0.8333, 0.5422], ["N", 0.0, 0.0, 0.5422], ["N", 0.1667, 0.3333, 0.5422], ["N", 0.3333, 0.6667, 0.5422], ["N", 0.3333, 0.1667, 0.5422], ["N", 0.5, 0.5, 0.5422], ["N", 0.6667, 0.8333, 0.5422], ["N", 0.5, 0.0, 0.5422], ["N", 0.6667, 0.3333, 0.5422], ["N", 0.8333, 0.6667, 0.5422], ["N", 0.8333, 0.1667, 0.5422], ["Ga", 0.0, 0.5, 0.4995], ["Ga", 0.1667, 0.8333, 0.4995], ["Ga", 0.0, 0.0, 0.4995], ["Ga", 0.1667, 0.3333, 0.4995], ["Ga", 0.3333, 0.6667, 0.4995], ["Ga", 0.3333, 0.1667, 0.4995], ["Ga", 0.5, 0.5, 0.4995], ["Ga", 0.6667, 0.8333, 0.4995], ["Ga", 0.5, 0.0, 0.4995], ["Ga", 0.6667, 0.3333, 0.4995], ["Ga", 0.8333, 0.6667, 0.4995], ["Ga", 0.8333, 0.1667, 0.4995], ["N", 0.1667, 0.6667, 0.4855], ["N", 0.3333, 1.0, 0.4855], ["N", 0.1667, 0.1667, 0.4855], ["N", 0.3333, 0.5, 0.4855], ["N", 0.5, 0.8333, 0.4855], ["N", 0.5, 0.3333, 0.4855], ["N", 0.6667, 0.6667, 0.4855], ["N", 0.8333, 1.0, 0.4855], ["N", 0.6667, 0.1667, 0.4855], ["N", 0.8333, 0.5, 0.4855], ["N", 0.0, 0.8333, 0.4855], ["N", 1.0, 0.3333, 0.4855], ["Ga", 0.1667, 0.6667, 0.4427], ["Ga", 0.3333, 1.0, 0.4427], ["Ga", 0.1667, 0.1667, 0.4427], ["Ga", 0.3333, 0.5, 0.4427], ["Ga", 0.5, 0.8333, 0.4427], ["Ga", 0.5, 0.3333, 0.4427], ["Ga", 0.6667, 0.6667, 0.4427], ["Ga", 0.8333, 1.0, 0.4427], ["Ga", 0.6667, 0.1667, 0.4427], ["Ga", 0.8333, 0.5, 0.4427], ["Ga", 0.0, 0.8333, 0.4427], ["Ga", 1.0, 0.3333, 0.4427], ["N", 0.0, 0.5, 0.4287], ["N", 0.1667, 0.8333, 0.4287], ["N", 0.0, 0.0, 0.4287], ["N", 0.1667, 0.3333, 0.4287], ["N", 0.3333, 0.6667, 0.4287], ["N", 0.3333, 0.1667, 0.4287], ["N", 0.5, 0.5, 0.4287], ["N", 0.6667, 0.8333, 0.4287], ["N", 0.5, 0.0, 0.4287], ["N", 0.6667, 0.3333, 0.4287], ["N", 0.8333, 0.6667, 0.4287], ["N", 0.8333, 0.1667, 0.4287], ["Ga", 0.0, 0.5, 0.386], ["Ga", 0.1667, 0.8333, 0.386], ["Ga", 0.0, 0.0, 0.386], ["Ga", 0.1667, 0.3333, 0.386], ["Ga", 0.3333, 0.6667, 0.386], ["Ga", 0.3333, 0.1667, 0.386], ["Ga", 0.5, 0.5, 0.386], ["Ga", 0.6667, 0.8333, 0.386], ["Ga", 0.5, 0.0, 0.386], ["Ga", 0.6667, 0.3333, 0.386], ["Ga", 0.8333, 0.6667, 0.386], ["Ga", 0.8333, 0.1667, 0.386], ["N", 0.1667, 0.6667, 0.372], ["N", 0.3333, 1.0, 0.372], ["N", 0.1667, 0.1667, 0.372], ["N", 0.3333, 0.5, 0.372], ["N", 0.5, 0.8333, 0.372], ["N", 0.5, 0.3333, 0.372], ["N", 0.6667, 0.6667, 0.372], ["N", 0.8333, 1.0, 0.372], ["N", 0.6667, 0.1667, 0.372], ["N", 0.8333, 0.5, 0.372], ["N", 0.0, 0.8333, 0.372], ["N", 1.0, 0.3333, 0.372], ["H", 0.3333, 1.0, 0.3497], ["H", 0.1667, 0.1667, 0.3497], ["H", 0.3333, 0.5, 0.3497], ["H", 0.5, 0.8333, 0.3497], ["H", 0.6667, 0.6667, 0.3497], ["H", 0.6667, 0.1667, 0.3497], ["H", 0.8333, 0.5, 0.3497], ["H", 0.0, 0.8333, 0.3497], ["H", 1.0, 0.3333, 0.3497], ["Ga", 0.0035, 0.4938, 0.0006], ["Ga", 0.15, 0.8187, 0.9975], ["Ga", 0.9975, 0.9987, 0.0002], ["Ga", 0.1643, 0.3272, 0.0033], ["Ga", 0.3303, 0.6666, 0.9972], ["Ga", 0.3276, 0.1629, 0.0014], ["Ga", 0.4977, 0.4952, 0.0082], ["Ga", 0.6605, 0.8331, 0.9985], ["Ga", 0.4888, 0.9992, 0.9987], ["Ga", 0.6673, 0.3345, 0.9975], ["Ga", 0.8298, 0.6704, 0.9991], ["Ga", 0.8298, 0.1629, 0.0022], ["N", 0.1651, 0.6611, 0.0139], ["N", 0.32, 0.9907, 0.0133], ["N", 0.1629, 0.1624, 0.016], ["N", 0.3316, 0.4994, 0.0138], ["N", 0.4949, 0.8338, 0.013], ["N", 0.5015, 0.3301, 0.015], ["N", 0.6619, 0.6667, 0.0141], ["N", 0.8279, 0.9952, 0.0143], ["N", 0.6612, 0.1655, 0.0129], ["N", 0.8359, 0.5015, 0.012], ["N", 0.9944, 0.8309, 0.0144], ["N", 0.9969, 0.3285, 0.0159], ["Ga", 0.1669, 0.6666, 0.0563], ["Ga", 0.3311, 0.9975, 0.056], ["Ga", 0.1659, 0.1653, 0.0577], ["Ga", 0.3317, 0.501, 0.0575], ["Ga", 0.4994, 0.8337, 0.0557], ["Ga", 0.5007, 0.331, 0.0578], ["Ga", 0.6685, 0.6692, 0.0574], ["Ga", 0.833, 0.9991, 0.0567], ["Ga", 0.6653, 0.1663, 0.0561], ["Ga", 0.8339, 0.5003, 0.0557], ["Ga", 0.0004, 0.8334, 0.0565], ["Ga", 0.9991, 0.3331, 0.0578], ["N", 0.0, 0.5, 0.0707], ["N", 0.1667, 0.8333, 0.0707], ["N", 0.0, 0.0, 0.0707], ["N", 0.1667, 0.3333, 0.0707], ["N", 0.3333, 0.6667, 0.0707], ["N", 0.3333, 0.1667, 0.0707], ["N", 0.5, 0.5, 0.0707], ["N", 0.6667, 0.8333, 0.0707], ["N", 0.5, 0.0, 0.0707], ["N", 0.6667, 0.3333, 0.0707], ["N", 0.8333, 0.6667, 0.0707], ["N", 0.8333, 0.1667, 0.0707], ["Ga", 0.0, 0.5, 0.1135], ["Ga", 0.1667, 0.8333, 0.1135], ["Ga", 0.0, 0.0, 0.1135], ["Ga", 0.1667, 0.3333, 0.1135], ["Ga", 0.3333, 0.6667, 0.1135], ["Ga", 0.3333, 0.1667, 0.1135], ["Ga", 0.5, 0.5, 0.1135], ["Ga", 0.6667, 0.8333, 0.1135], ["Ga", 0.5, 0.0, 0.1135], ["Ga", 0.6667, 0.3333, 0.1135], ["Ga", 0.8333, 0.6667, 0.1135], ["Ga", 0.8333, 0.1667, 0.1135], ["N", 0.1667, 0.6667, 0.1275], ["N", 0.3333, 1.0, 0.1275], ["N", 0.1667, 0.1667, 0.1275], ["N", 0.3333, 0.5, 0.1275], ["N", 0.5, 0.8333, 0.1275], ["N", 0.5, 0.3333, 0.1275], ["N", 0.6667, 0.6667, 0.1275], ["N", 0.8333, 1.0, 0.1275], ["N", 0.6667, 0.1667, 0.1275], ["N", 0.8333, 0.5, 0.1275], ["N", 0.0, 0.8333, 0.1275], ["N", 1.0, 0.3333, 0.1275], ["Ga", 0.1667, 0.6667, 0.1702], ["Ga", 0.3333, 1.0, 0.1702], ["Ga", 0.1667, 0.1667, 0.1702], ["Ga", 0.3333, 0.5, 0.1702], ["Ga", 0.5, 0.8333, 0.1702], ["Ga", 0.5, 0.3333, 0.1702], ["Ga", 0.6667, 0.6667, 0.1702], ["Ga", 0.8333, 1.0, 0.1702], ["Ga", 0.6667, 0.1667, 0.1702], ["Ga", 0.8333, 0.5, 0.1702], ["Ga", 0.0, 0.8333, 0.1702], ["Ga", 1.0, 0.3333, 0.1702], ["N", 0.0, 0.5, 0.1842], ["N", 0.1667, 0.8333, 0.1842], ["N", 0.0, 0.0, 0.1842], ["N", 0.1667, 0.3333, 0.1842], ["N", 0.3333, 0.6667, 0.1842], ["N", 0.3333, 0.1667, 0.1842], ["N", 0.5, 0.5, 0.1842], ["N", 0.6667, 0.8333, 0.1842], ["N", 0.5, 0.0, 0.1842], ["N", 0.6667, 0.3333, 0.1842], ["N", 0.8333, 0.6667, 0.1842], ["N", 0.8333, 0.1667, 0.1842], ["Ga", 0.0, 0.5, 0.2269], ["Ga", 0.1667, 0.8333, 0.2269], ["Ga", 0.0, 0.0, 0.2269], ["Ga", 0.1667, 0.3333, 0.2269], ["Ga", 0.3333, 0.6667, 0.2269], ["Ga", 0.3333, 0.1667, 0.2269], ["Ga", 0.5, 0.5, 0.2269], ["Ga", 0.6667, 0.8333, 0.2269], ["Ga", 0.5, 0.0, 0.2269], ["Ga", 0.6667, 0.3333, 0.2269], ["Ga", 0.8333, 0.6667, 0.2269], ["Ga", 0.8333, 0.1667, 0.2269], ["N", 0.1667, 0.6667, 0.2409], ["N", 0.3333, 1.0, 0.2409], ["N", 0.1667, 0.1667, 0.2409], ["N", 0.3333, 0.5, 0.2409], ["N", 0.5, 0.8333, 0.2409], ["N", 0.5, 0.3333, 0.2409], ["N", 0.6667, 0.6667, 0.2409], ["N", 0.8333, 1.0, 0.2409], ["N", 0.6667, 0.1667, 0.2409], ["N", 0.8333, 0.5, 0.2409], ["N", 0.0, 0.8333, 0.2409], ["N", 1.0, 0.3333, 0.2409], ["H", 0.3333, 1.0, 0.2632], ["H", 0.1667, 0.1667, 0.2632], ["H", 0.3333, 0.5, 0.2632], ["H", 0.5, 0.8333, 0.2632], ["H", 0.6667, 0.6667, 0.2632], ["H", 0.6667, 0.1667, 0.2632], ["H", 0.8333, 0.5, 0.2632], ["H", 0.0, 0.8333, 0.2632], ["H", 1.0, 0.3333, 0.2632], ["O", 0.1527, 0.3325, 0.6552], ["O", 0.7056, 0.0143, 0.6996], ["O", 0.1563, 0.548, 0.7671], ["O", 0.2065, 0.3229, 0.7636], ["O", 0.7943, 0.2338, 0.8581], ["O", 0.9982, 0.4457, 0.9588], ["Dy", 0.1811, 0.1118, 0.7417], ["Dy", 0.1649, 0.1556, 0.9321], ["O", 0.4644, 0.1249, 0.7443], ["Dy", 0.5422, 0.5937, 0.8048], ["O", 0.4004, 0.3554, 0.7282], ["O", 0.6572, 0.8387, 0.9583], ["Dy", 0.9448, 0.1391, 0.8731], ["O", 0.8893, 0.8891, 0.6996], ["O", 0.1397, 0.3126, 0.9636], ["O", 0.1453, 0.6401, 0.8257], ["O", 0.7646, 0.9841, 0.9005], ["Dy", 0.8323, 0.8519, 0.9307], ["O", 0.7992, 0.966, 0.8391], ["Dy", 0.7319, 0.3599, 0.8007], ["Si", 0.8186, 0.8365, 0.8268], ["O", 0.0228, 0.6691, 0.7796], ["O", 0.5712, 0.8799, 0.7601], ["Dy", 0.4544, 0.6261, 0.9257], ["Si", 0.4073, 0.0614, 0.7766], ["Dy", 0.8379, 0.4239, 0.6927], ["O", 0.3367, 0.2036, 0.9633], ["Si", 0.4925, 0.7419, 0.7393], ["O", 0.9593, 0.3258, 0.7084], ["O", 0.5652, 0.257, 0.858], ["Dy", 0.8273, 0.9106, 0.7475], ["O", 0.1045, 0.7542, 0.9595], ["O", 0.0223, 0.2681, 0.9157], ["O", 0.7545, 0.8079, 0.7936], ["O", 0.8107, 0.6765, 0.9595], ["O", 0.9531, 0.4085, 0.8027], ["O", 0.6177, 0.2359, 0.6984], ["O", 0.0484, 0.634, 0.7041], ["O", 0.7357, 0.5441, 0.7065], ["Si", 0.3212, 0.4368, 0.7421], ["Dy", 0.4824, 0.2275, 0.9297], ["Dy", 0.1913, 0.7439, 0.741], ["O", 0.3824, 0.622, 0.8796], ["O", 0.5543, 0.9996, 0.8547], ["O", 0.3862, 0.3756, 0.9119], ["Si", 0.0005, 0.303, 0.9488], ["O", 0.8502, 0.1751, 0.9612], ["Dy", 0.1378, 0.9394, 0.8761], ["O", 0.2992, 0.1152, 0.787], ["O", 0.4725, 0.0172, 0.9586], ["O", 0.2014, 0.1675, 0.8598], ["O", 0.3858, 0.2023, 0.6526], ["O", 0.7968, 0.1121, 0.7732], ["Dy", 0.1613, 0.5353, 0.6813], ["Dy", 0.6724, 0.5115, 0.8691], ["O", 0.3712, 0.7462, 0.7208], ["Dy", 0.1128, 0.8732, 0.8002], ["Dy", 0.9898, 0.3081, 0.7576], ["O", 0.6579, 0.6802, 0.9029], ["Dy", 0.2872, 0.4, 0.8702], ["O", 0.9851, 0.1224, 0.7358], ["O", 0.5175, 0.5196, 0.6542], ["O", 0.2847, 0.0402, 0.9135], ["O", 0.6184, 0.7352, 0.7229], ["O", 0.2189, 0.933, 0.7158], ["O", 0.7739, 0.3398, 0.7515], ["Dy", 0.609, 0.8154, 0.8722], ["O", 0.1755, 0.1437, 0.6942], ["Si", 0.6315, 0.1588, 0.8689], ["O", 0.8608, 0.7022, 0.6524], ["Si", 0.6719, 0.997, 0.6653], ["O", 0.6642, 0.8545, 0.6522], ["O", 0.023, 0.9261, 0.7639], ["O", 0.6989, 0.6962, 0.8434], ["Si", 0.0737, 0.5673, 0.7944], ["O", 0.2662, 0.4628, 0.7114], ["Dy", 0.638, 0.9729, 0.8063], ["O", 0.9717, 0.8645, 0.8349], ["O", 0.4953, 0.7633, 0.8249], ["O", 0.8065, 0.5049, 0.8363], ["O", 0.1773, 0.7604, 0.8877], ["O", 0.2007, 0.8945, 0.6532], ["Dy", 0.3723, 0.1944, 0.8327], ["O", 0.4538, 0.4293, 0.8389], ["Dy", 0.9765, 0.144, 0.6896], ["Dy", 0.2902, 0.8372, 0.9307], ["O", 0.0055, 0.9937, 0.9008], ["O", 0.545, 0.1247, 0.7979], ["O", 0.4272, 0.5879, 0.7589], ["O", 0.3129, 0.8934, 0.7776], ["O", 0.8165, 0.1285, 0.6514], ["Dy", 0.6625, 0.1177, 0.7362], ["O", 0.2712, 0.9571, 0.8386], ["O", 0.6754, 0.3588, 0.9575], ["O", 0.0025, 0.0023, 0.9607], ["O", 0.0805, 0.3596, 0.8596], ["O", 0.8417, 0.5109, 0.8956], ["Dy", 0.6071, 0.3867, 0.7376], ["O", 0.3301, 0.6655, 0.9576], ["O", 0.4793, 0.8389, 0.9107], ["O", 0.6069, 0.4486, 0.7834], ["O", 0.6162, 0.159, 0.9043], ["Dy", 0.6495, 0.0193, 0.9341], ["Dy", 0.6921, 0.6905, 0.6819], ["Dy", 0.3885, 0.0553, 0.6835], ["O", 0.3143, 0.6622, 0.6522], ["Dy", 0.8797, 0.5439, 0.9407], ["O", 0.534, 0.0045, 0.6539], ["Dy", 0.0344, 0.8164, 0.686], ["Dy", 0.3258, 0.7877, 0.8525], ["O", 0.9657, 0.4714, 0.6528], ["Dy", 0.9637, 0.4713, 0.8586], ["Dy", 0.3365, 0.3464, 0.6786]]}, "structure_after_r2scan": {"lattice_angstrom": [[9.567, 5.524, 0.0], [-9.567, 5.524, 0.0], [0.0, 0.0, 45.777]], "sites_fractional": [["Ga", 0.0001, 0.5011, 0.6145], ["Ga", 0.1755, 0.8406, 0.6155], ["Ga", 0.004, 0.0005, 0.6054], ["Ga", 0.1679, 0.3383, 0.6154], ["Ga", 0.3329, 0.6672, 0.6144], ["Ga", 0.3421, 0.1694, 0.6143], ["Ga", 0.5044, 0.5067, 0.6148], ["Ga", 0.6662, 0.8338, 0.6121], ["Ga", 0.5025, 0.9988, 0.6136], ["Ga", 0.6667, 0.3359, 0.6062], ["Ga", 0.8385, 0.6721, 0.6138], ["Ga", 0.8391, 0.1707, 0.6126], ["N", 0.1649, 0.6698, 0.5997], ["N", 0.3416, 0.0048, 0.5991], ["N", 0.1726, 0.1705, 0.6003], ["N", 0.3351, 0.5, 0.5995], ["N", 0.501, 0.8346, 0.5986], ["N", 0.5023, 0.3394, 0.5981], ["N", 0.6711, 0.6709, 0.5991], ["N", 0.8361, 0.0015, 0.5981], ["N", 0.6697, 0.1685, 0.5992], ["N", 0.8347, 0.5034, 0.5989], ["N", 0.0072, 0.8357, 0.5983], ["N", 0.0026, 0.3349, 0.599], ["Ga", 0.1667, 0.6674, 0.5574], ["Ga", 0.3342, 0.0001, 0.5568], ["Ga", 0.1697, 0.1699, 0.5563], ["Ga", 0.3337, 0.5004, 0.5572], ["Ga", 0.4989, 0.8326, 0.5564], ["Ga", 0.4989, 0.3347, 0.5557], ["Ga", 0.6668, 0.6666, 0.5567], ["Ga", 0.8321, 0.9996, 0.5553], ["Ga", 0.6664, 0.1652, 0.5558], ["Ga", 0.8355, 0.5021, 0.5559], ["Ga", 0.0014, 0.8317, 0.5557], ["Ga", 0.0013, 0.3343, 0.5567], ["N", 0.0, 0.5, 0.5422], ["N", 0.1667, 0.8333, 0.5422], ["N", 0.0, 0.0, 0.5422], ["N", 0.1667, 0.3333, 0.5422], ["N", 0.3333, 0.6667, 0.5422], ["N", 0.3333, 0.1667, 0.5422], ["N", 0.5, 0.5, 0.5422], ["N", 0.6667, 0.8333, 0.5422], ["N", 0.5, 0.0, 0.5422], ["N", 0.6667, 0.3333, 0.5422], ["N", 0.8333, 0.6667, 0.5422], ["N", 0.8333, 0.1667, 0.5422], ["Ga", 0.0, 0.5, 0.4995], ["Ga", 0.1667, 0.8333, 0.4995], ["Ga", 0.0, 0.0, 0.4995], ["Ga", 0.1667, 0.3333, 0.4995], ["Ga", 0.3333, 0.6667, 0.4995], ["Ga", 0.3333, 0.1667, 0.4995], ["Ga", 0.5, 0.5, 0.4995], ["Ga", 0.6667, 0.8333, 0.4995], ["Ga", 0.5, 0.0, 0.4995], ["Ga", 0.6667, 0.3333, 0.4995], ["Ga", 0.8333, 0.6667, 0.4995], ["Ga", 0.8333, 0.1667, 0.4995], ["N", 0.1667, 0.6667, 0.4855], ["N", 0.3333, 1.0, 0.4855], ["N", 0.1667, 0.1667, 0.4855], ["N", 0.3333, 0.5, 0.4855], ["N", 0.5, 0.8333, 0.4855], ["N", 0.5, 0.3333, 0.4855], ["N", 0.6667, 0.6667, 0.4855], ["N", 0.8333, 1.0, 0.4855], ["N", 0.6667, 0.1667, 0.4855], ["N", 0.8333, 0.5, 0.4855], ["N", 0.0, 0.8333, 0.4855], ["N", 1.0, 0.3333, 0.4855], ["Ga", 0.1667, 0.6667, 0.4427], ["Ga", 0.3333, 1.0, 0.4427], ["Ga", 0.1667, 0.1667, 0.4427], ["Ga", 0.3333, 0.5, 0.4427], ["Ga", 0.5, 0.8333, 0.4427], ["Ga", 0.5, 0.3333, 0.4427], ["Ga", 0.6667, 0.6667, 0.4427], ["Ga", 0.8333, 1.0, 0.4427], ["Ga", 0.6667, 0.1667, 0.4427], ["Ga", 0.8333, 0.5, 0.4427], ["Ga", 0.0, 0.8333, 0.4427], ["Ga", 1.0, 0.3333, 0.4427], ["N", 0.0, 0.5, 0.4287], ["N", 0.1667, 0.8333, 0.4287], ["N", 0.0, 0.0, 0.4287], ["N", 0.1667, 0.3333, 0.4287], ["N", 0.3333, 0.6667, 0.4287], ["N", 0.3333, 0.1667, 0.4287], ["N", 0.5, 0.5, 0.4287], ["N", 0.6667, 0.8333, 0.4287], ["N", 0.5, 0.0, 0.4287], ["N", 0.6667, 0.3333, 0.4287], ["N", 0.8333, 0.6667, 0.4287], ["N", 0.8333, 0.1667, 0.4287], ["Ga", 0.0, 0.5, 0.386], ["Ga", 0.1667, 0.8333, 0.386], ["Ga", 0.0, 0.0, 0.386], ["Ga", 0.1667, 0.3333, 0.386], ["Ga", 0.3333, 0.6667, 0.386], ["Ga", 0.3333, 0.1667, 0.386], ["Ga", 0.5, 0.5, 0.386], ["Ga", 0.6667, 0.8333, 0.386], ["Ga", 0.5, 0.0, 0.386], ["Ga", 0.6667, 0.3333, 0.386], ["Ga", 0.8333, 0.6667, 0.386], ["Ga", 0.8333, 0.1667, 0.386], ["N", 0.1667, 0.6667, 0.372], ["N", 0.3333, 1.0, 0.372], ["N", 0.1667, 0.1667, 0.372], ["N", 0.3333, 0.5, 0.372], ["N", 0.5, 0.8333, 0.372], ["N", 0.5, 0.3333, 0.372], ["N", 0.6667, 0.6667, 0.372], ["N", 0.8333, 1.0, 0.372], ["N", 0.6667, 0.1667, 0.372], ["N", 0.8333, 0.5, 0.372], ["N", 0.0, 0.8333, 0.372], ["N", 1.0, 0.3333, 0.372], ["H", 0.3333, 1.0, 0.3497], ["H", 0.1667, 0.1667, 0.3497], ["H", 0.3333, 0.5, 0.3497], ["H", 0.5, 0.8333, 0.3497], ["H", 0.6667, 0.6667, 0.3497], ["H", 0.6667, 0.1667, 0.3497], ["H", 0.8333, 0.5, 0.3497], ["H", 0.0, 0.8333, 0.3497], ["H", 1.0, 0.3333, 0.3497], ["Ga", 0.004, 0.4945, 0.0002], ["Ga", 0.1507, 0.8189, 0.9973], ["Ga", 0.9981, 0.9991, 0.9999], ["Ga", 0.1643, 0.3275, 0.003], ["Ga", 0.3309, 0.6679, 0.9972], ["Ga", 0.3277, 0.163, 0.0012], ["Ga", 0.4981, 0.4956, 0.0076], ["Ga", 0.6611, 0.8344, 0.9981], ["Ga", 0.4893, 0.9997, 0.9983], ["Ga", 0.6677, 0.3348, 0.9973], ["Ga", 0.8304, 0.6713, 0.9988], ["Ga", 0.8299, 0.1632, 0.0021], ["N", 0.1652, 0.6613, 0.0139], ["N", 0.3207, 0.9912, 0.0132], ["N", 0.1633, 0.1631, 0.0159], ["N", 0.3317, 0.4997, 0.0136], ["N", 0.4959, 0.8349, 0.0129], ["N", 0.5019, 0.3306, 0.0148], ["N", 0.6624, 0.6675, 0.0139], ["N", 0.8287, 0.996, 0.0142], ["N", 0.6617, 0.166, 0.0129], ["N", 0.8364, 0.5021, 0.0119], ["N", 0.9952, 0.8315, 0.0142], ["N", 0.9972, 0.3293, 0.0158], ["Ga", 0.1668, 0.6666, 0.0561], ["Ga", 0.331, 0.9975, 0.0558], ["Ga", 0.1658, 0.1653, 0.0574], ["Ga", 0.3317, 0.5011, 0.0572], ["Ga", 0.4995, 0.834, 0.0556], ["Ga", 0.5007, 0.3312, 0.0575], ["Ga", 0.6686, 0.6694, 0.057], ["Ga", 0.8331, 0.9992, 0.0565], ["Ga", 0.6652, 0.1663, 0.0559], ["Ga", 0.8341, 0.5005, 0.0554], ["Ga", 0.0005, 0.8335, 0.0562], ["Ga", 0.9991, 0.3332, 0.0576], ["N", 0.0, 0.5, 0.0707], ["N", 0.1667, 0.8333, 0.0707], ["N", 0.0, 0.0, 0.0707], ["N", 0.1667, 0.3333, 0.0707], ["N", 0.3333, 0.6667, 0.0707], ["N", 0.3333, 0.1667, 0.0707], ["N", 0.5, 0.5, 0.0707], ["N", 0.6667, 0.8333, 0.0707], ["N", 0.5, 0.0, 0.0707], ["N", 0.6667, 0.3333, 0.0707], ["N", 0.8333, 0.6667, 0.0707], ["N", 0.8333, 0.1667, 0.0707], ["Ga", 0.0, 0.5, 0.1135], ["Ga", 0.1667, 0.8333, 0.1135], ["Ga", 0.0, 0.0, 0.1135], ["Ga", 0.1667, 0.3333, 0.1135], ["Ga", 0.3333, 0.6667, 0.1135], ["Ga", 0.3333, 0.1667, 0.1135], ["Ga", 0.5, 0.5, 0.1135], ["Ga", 0.6667, 0.8333, 0.1135], ["Ga", 0.5, 0.0, 0.1135], ["Ga", 0.6667, 0.3333, 0.1135], ["Ga", 0.8333, 0.6667, 0.1135], ["Ga", 0.8333, 0.1667, 0.1135], ["N", 0.1667, 0.6667, 0.1275], ["N", 0.3333, 1.0, 0.1275], ["N", 0.1667, 0.1667, 0.1275], ["N", 0.3333, 0.5, 0.1275], ["N", 0.5, 0.8333, 0.1275], ["N", 0.5, 0.3333, 0.1275], ["N", 0.6667, 0.6667, 0.1275], ["N", 0.8333, 1.0, 0.1275], ["N", 0.6667, 0.1667, 0.1275], ["N", 0.8333, 0.5, 0.1275], ["N", 0.0, 0.8333, 0.1275], ["N", 1.0, 0.3333, 0.1275], ["Ga", 0.1667, 0.6667, 0.1702], ["Ga", 0.3333, 1.0, 0.1702], ["Ga", 0.1667, 0.1667, 0.1702], ["Ga", 0.3333, 0.5, 0.1702], ["Ga", 0.5, 0.8333, 0.1702], ["Ga", 0.5, 0.3333, 0.1702], ["Ga", 0.6667, 0.6667, 0.1702], ["Ga", 0.8333, 1.0, 0.1702], ["Ga", 0.6667, 0.1667, 0.1702], ["Ga", 0.8333, 0.5, 0.1702], ["Ga", 0.0, 0.8333, 0.1702], ["Ga", 1.0, 0.3333, 0.1702], ["N", 0.0, 0.5, 0.1842], ["N", 0.1667, 0.8333, 0.1842], ["N", 0.0, 0.0, 0.1842], ["N", 0.1667, 0.3333, 0.1842], ["N", 0.3333, 0.6667, 0.1842], ["N", 0.3333, 0.1667, 0.1842], ["N", 0.5, 0.5, 0.1842], ["N", 0.6667, 0.8333, 0.1842], ["N", 0.5, 0.0, 0.1842], ["N", 0.6667, 0.3333, 0.1842], ["N", 0.8333, 0.6667, 0.1842], ["N", 0.8333, 0.1667, 0.1842], ["Ga", 0.0, 0.5, 0.2269], ["Ga", 0.1667, 0.8333, 0.2269], ["Ga", 0.0, 0.0, 0.2269], ["Ga", 0.1667, 0.3333, 0.2269], ["Ga", 0.3333, 0.6667, 0.2269], ["Ga", 0.3333, 0.1667, 0.2269], ["Ga", 0.5, 0.5, 0.2269], ["Ga", 0.6667, 0.8333, 0.2269], ["Ga", 0.5, 0.0, 0.2269], ["Ga", 0.6667, 0.3333, 0.2269], ["Ga", 0.8333, 0.6667, 0.2269], ["Ga", 0.8333, 0.1667, 0.2269], ["N", 0.1667, 0.6667, 0.2409], ["N", 0.3333, 1.0, 0.2409], ["N", 0.1667, 0.1667, 0.2409], ["N", 0.3333, 0.5, 0.2409], ["N", 0.5, 0.8333, 0.2409], ["N", 0.5, 0.3333, 0.2409], ["N", 0.6667, 0.6667, 0.2409], ["N", 0.8333, 1.0, 0.2409], ["N", 0.6667, 0.1667, 0.2409], ["N", 0.8333, 0.5, 0.2409], ["N", 0.0, 0.8333, 0.2409], ["N", 1.0, 0.3333, 0.2409], ["H", 0.3333, 1.0, 0.2632], ["H", 0.1667, 0.1667, 0.2632], ["H", 0.3333, 0.5, 0.2632], ["H", 0.5, 0.8333, 0.2632], ["H", 0.6667, 0.6667, 0.2632], ["H", 0.6667, 0.1667, 0.2632], ["H", 0.8333, 0.5, 0.2632], ["H", 0.0, 0.8333, 0.2632], ["H", 1.0, 0.3333, 0.2632], ["O", 0.1567, 0.3297, 0.6556], ["O", 0.7045, 0.0115, 0.7001], ["O", 0.1524, 0.5384, 0.7674], ["O", 0.2095, 0.3158, 0.7651], ["O", 0.7976, 0.2313, 0.8587], ["O", 0.9961, 0.4442, 0.9586], ["Dy", 0.1851, 0.1066, 0.7416], ["Dy", 0.1648, 0.1547, 0.9316], ["O", 0.4577, 0.1168, 0.7427], ["Dy", 0.5432, 0.5918, 0.8046], ["O", 0.4019, 0.3517, 0.7281], ["O", 0.6579, 0.8415, 0.9579], ["Dy", 0.9457, 0.1365, 0.8725], ["O", 0.8916, 0.8916, 0.6986], ["O", 0.1373, 0.3104, 0.9634], ["O", 0.1427, 0.6344, 0.8257], ["O", 0.7648, 0.983, 0.9001], ["Dy", 0.8318, 0.8528, 0.93], ["O", 0.7986, 0.9647, 0.8386], ["Dy", 0.7272, 0.3534, 0.8017], ["Si", 0.8193, 0.8363, 0.8263], ["O", 0.0219, 0.6634, 0.7795], ["O", 0.561, 0.8723, 0.7594], ["Dy", 0.4565, 0.6295, 0.9254], ["Si", 0.4064, 0.0538, 0.7753], ["Dy", 0.8392, 0.4202, 0.6926], ["O", 0.3355, 0.2029, 0.9632], ["Si", 0.4899, 0.7341, 0.7388], ["O", 0.956, 0.3193, 0.7086], ["O", 0.5728, 0.2556, 0.8534], ["Dy", 0.8297, 0.9151, 0.7471], ["O", 0.106, 0.7544, 0.9594], ["O", 0.0168, 0.2635, 0.9156], ["O", 0.7525, 0.8076, 0.7932], ["O", 0.8104, 0.6766, 0.9592], ["O", 0.9488, 0.4017, 0.8033], ["O", 0.6183, 0.236, 0.699], ["O", 0.0473, 0.6287, 0.704], ["O", 0.7387, 0.544, 0.7066], ["Si", 0.3193, 0.428, 0.7428], ["Dy", 0.4808, 0.2282, 0.9292], ["Dy", 0.189, 0.7354, 0.7413], ["O", 0.3854, 0.622, 0.8799], ["O", 0.5559, 0.9967, 0.8534], ["O", 0.3861, 0.3705, 0.9119], ["Si", 0.9983, 0.301, 0.9485], ["O", 0.848, 0.1743, 0.9613], ["Dy", 0.1413, 0.9412, 0.8757], ["O", 0.301, 0.1097, 0.7863], ["O", 0.4727, 0.0177, 0.9584], ["O", 0.2068, 0.1676, 0.8599], ["O", 0.3928, 0.2044, 0.6523], ["O", 0.8001, 0.0975, 0.7708], ["Dy", 0.164, 0.5334, 0.6824], ["Dy", 0.6738, 0.5104, 0.8681], ["O", 0.3629, 0.7275, 0.7201], ["Dy", 0.1118, 0.8688, 0.7997], ["Dy", 0.9911, 0.3017, 0.7571], ["O", 0.6587, 0.6806, 0.9026], ["Dy", 0.2907, 0.4, 0.8702], ["O", 0.9965, 0.1238, 0.7347], ["O", 0.5202, 0.5189, 0.6543], ["O", 0.2838, 0.0393, 0.9138], ["O", 0.6192, 0.7325, 0.7228], ["O", 0.2168, 0.9242, 0.7163], ["O", 0.7719, 0.3333, 0.7525], ["Dy", 0.608, 0.8132, 0.8716], ["O", 0.1844, 0.1351, 0.6932], ["Si", 0.632, 0.1559, 0.8673], ["O", 0.8631, 0.701, 0.6524], ["Si", 0.6727, 0.9967, 0.6659], ["O", 0.6653, 0.8545, 0.6524], ["O", 0.0221, 0.9236, 0.7636], ["O", 0.7006, 0.6953, 0.843], ["Si", 0.0698, 0.5595, 0.7945], ["O", 0.254, 0.4447, 0.7124], ["Dy", 0.6373, 0.9639, 0.8049], ["O", 0.9732, 0.8662, 0.8343], ["O", 0.4932, 0.7573, 0.8245], ["O", 0.8106, 0.5069, 0.836], ["O", 0.1824, 0.764, 0.8873], ["O", 0.2006, 0.8946, 0.6536], ["Dy", 0.3723, 0.1949, 0.8313], ["O", 0.4568, 0.4297, 0.839], ["Dy", 0.9837, 0.143, 0.6891], ["Dy", 0.2913, 0.8375, 0.9302], ["O", 0.0061, 0.9936, 0.9003], ["O", 0.5502, 0.1155, 0.7947], ["O", 0.427, 0.5812, 0.7586], ["O", 0.3102, 0.8862, 0.7773], ["O", 0.8174, 0.1287, 0.6519], ["Dy", 0.6594, 0.1143, 0.7366], ["O", 0.2737, 0.9575, 0.8379], ["O", 0.6753, 0.3577, 0.9573], ["O", 0.0025, 0.0021, 0.9605], ["O", 0.0839, 0.3573, 0.8596], ["O", 0.8404, 0.5084, 0.8954], ["Dy", 0.6103, 0.3855, 0.7378], ["O", 0.3313, 0.6683, 0.9577], ["O", 0.4814, 0.8387, 0.9107], ["O", 0.6038, 0.4417, 0.7839], ["O", 0.608, 0.156, 0.9024], ["Dy", 0.6499, 0.022, 0.933], ["Dy", 0.695, 0.6899, 0.6821], ["Dy", 0.3859, 0.0565, 0.6846], ["O", 0.3163, 0.6594, 0.6526], ["Dy", 0.8778, 0.5424, 0.9403], ["O", 0.5341, 0.0043, 0.6545], ["Dy", 0.0349, 0.8133, 0.6867], ["Dy", 0.3253, 0.7877, 0.851], ["O", 0.9695, 0.4677, 0.653], ["Dy", 0.9644, 0.4671, 0.8584], ["Dy", 0.3411, 0.3448, 0.679]]}, "definitions": "The barrier for holes is the channel's valence edge less the insulator's, and that for electrons is the insulator's conduction edge less the channel's. By our own rule, the glass's valence edge passes over one filled level for every 20 anions, which in oxides usually puts it 0.2 to 0.7 eV under the highest, and with nitrogen can put it further. Its conduction edge passes over up to as many empty levels that are spread over fewer than ten atoms.", "run_times": ["r²SCAN and HSE06 on the channel's crystal in our DFT code (4 atoms): 11 s on 16 vCPUs (Intel Xeon).", "melt, quench and vibrations of the glass with PET-MAD, 6 runs (104 atoms): 2,718 to 3,386 s each on 4 vCPUs (AMD EPYC).", "r²SCAN relaxation of the glass in our DFT code, 6 runs (104 atoms): 102 to 587 s each on 16 vCPUs (AMD EPYC, Intel Xeon).", "levels of the glass in our DFT code, once with HSE06 and twice with dielectric-dependent PBE0, 6 runs (104 atoms): 257 to 673 s each on 16 vCPUs (AMD EPYC, Intel Xeon).", "melt and quench of the insulator on the channel with PET-MAD, 10 runs (281 atoms): 924 to 1,622 s each on 16 vCPUs (AMD EPYC, Intel Xeon).", "r²SCAN relaxation of the stack in our DFT code, 10 runs (371 atoms): 361 to 943 s each on 16 vCPUs (AMD EPYC, Intel Xeon)."]}